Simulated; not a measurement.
{"formula": "NbSbF10", "space_group": "P-1", "property": "quasiparticle band gap", "method": {"name": "G₀W₀ from r²SCAN, without phonons or spin–orbit coupling, but for the values that name the coupling", "program": "dft", "known_error": "We have no test on such halides, and in our tests on 47 oxides of early transition metals G₀W₀ from r²SCAN was 0.3 eV wider than the measured band gaps on average, and 1.2 above the edges of absorption."}, "notes": ["For the gap with spin–orbit coupling, each band edge is moved as the coupling moves it in r²SCAN.", "Excitons absorb light below this gap: in our calculations on halides by 0.1 eV in a network with a narrow gap, as in PbI₂, and by 0.5 to 2.3 eV where the gap is wide or the complexes are separate, as in NaCl, LiF and Cs₂TiBr₆.", "The DFT code gives the quasiparticle levels, and our own scripts extrapolate them in plane waves and k-points and interpolate them onto a denser mesh of k-points.", "Coordinates of k are in the reciprocal axes of the conventional cell."], "caution": "The crystal's structure or ground state is in some doubt; see the notes after the results.", "structure": {"cell": {"a": 5.526, "b": 7.082, "c": 9.167, "alpha": 87.46, "beta": 74.67, "gamma": 79.64}, "sites": [["Nb", "2i", 0.1698, 0.3587, 0.2123], ["Sb", "2i", 0.4712, 0.2316, 0.6876], ["F", "2i", -0.0309, 0.8172, 0.8606], ["F", "2i", 0.0438, 0.3345, 0.4171], ["F", "2i", 0.2099, 0.4644, 0.7411], ["F", "2i", 0.2018, 0.5356, 0.0567], ["F", "2i", 0.2139, 0.0955, 0.6862], ["F", "2i", 0.258, 0.975, 0.3566], ["F", "2i", 0.2931, 0.5946, 0.3039], ["F", "2i", 0.4352, 0.197, 0.8955], ["F", "2i", 0.4837, 0.7017, 0.5154], ["F", "2i", 0.501, 0.2432, 0.1794]], "relaxed_in": "r²SCAN+rVV10", "starting_structure": "a measured one from the Crystallography Open Database"}, "values": {"band_gap_eV": 9.75, "gap_type": "direct, or nearly so", "valence_top_at": "Γ", "conduction_bottom_at": "Γ", "least_direct_gap_eV": 9.75, "numerical_error_eV": 0.1, "quasiparticle_weight_at_valence_top": 0.79, "quasiparticle_weight_at_conduction_bottom": 0.83, "gap_between_the_same_states_in_r²SCAN_eV": 5.46, "gap_between_the_same_states_with_bare_exchange_eV": 19.1, "band_gap_with_spin_orbit_eV": 9.75, "least_direct_gap_with_spin_orbit_eV": 9.75}, "ground_state": {"method": "r²SCAN+rVV10", "program": "dft", "energy_above_hull_meV_per_atom": 0, "band_gap_eV": 5.46, "band_gap_with_spin_orbit_eV": 5.45, "magnetic_order": "none"}, "notes_on_the_results": {"notes": ["G₀W₀ starts from r²SCAN without rVV10, whose gap on this structure is 5.46 eV.", "Other k-points, in another valley or along a flat band, lie so near an edge in energy that whether the gap is direct is too close to tell. Taken at face value, the valence band is 0.02 eV lower at a point near k = (0.07, −0.33, 0.13) than at Γ, and the conduction band is 0.03 eV higher at the zone-boundary point k = (0, 0, 0.5) than at Γ.", "On 18 k-points, with the screening and the empty bands cut off at 100 eV, G₀W₀'s gap is an unconverged 9.50 eV. Extrapolating the mesh, from 6 and 18 points, changes that by +0.01 eV. Extrapolating the basis, by runs with harder PAW files and cutoffs of up to 260 eV on a coarser mesh, and by a remainder that is fitted to higher cutoffs in small cells, changes it by +0.24 eV. The numerical error is about ±0.10 eV, mostly from the basis.", "Leaving out phonons usually makes so wide a gap wider than the real one, but G₀W₀ itself can fall short here, and the two errors then partly cancel: against measured gaps with the phonons' narrowing removed, G₀W₀ from r²SCAN was 0.3 eV too narrow in MgO and 0.9 in LiF.", "Spin–orbit coupling changes r²SCAN's gap by under 0.02 eV.", "The remaining notes are on the crystal's structure and ground state.", "The crystal's relaxation moved far from the starting structure.", "Its volume ends 10% smaller than in the measured structure from which it began. The calculation leaves out thermal and zero-point expansion."]}, "run_times": {"this_property": ["G₀W₀@r²SCAN quasiparticle energies with their ground state, 4 runs (24 atoms): from 40 s (6 k-points, 871 bands, 100 eV screening cutoff) to 3.2 min (2 k-points, 1,742 bands, 165 eV screening cutoff) on 4 vCPUs (Intel Xeon), summing to 5.3 min.", "G₀W₀@r²SCAN quasiparticle energies with their ground state, 2 runs (24 atoms): 65 s (18 k-points, 871 bands, 100 eV screening cutoff) and 1.7 min (2 k-points, 3,344 bands, 260 eV screening cutoff) on 16 vCPUs (Intel Xeon).", "r²SCAN+rVV10 single point with band energies (24 atoms, 32 k-points, bands at 10 k-points): 9 s on 16 vCPUs (Intel Xeon).", "r²SCAN single point (24 atoms, 32 k-points): 12 s on 4 vCPUs (AMD EPYC).", "r²SCAN single point (24 atoms, 140 k-points): 16 s on 16 vCPUs (AMD EPYC).", "r²SCAN single point with band energies, 2 runs (24 atoms, 32 k-points): 7 s (bands at 7 k-points) and 14 s (bands at 130 k-points) on 16 vCPUs (AMD EPYC).", "r²SCAN+SOC single point with band energies (24 atoms, 32 k-points, with a search for the band edges over many further k-points): 31 s on 16 vCPUs (Intel Xeon).", "Together these used 87 vCPU-minutes."]}}